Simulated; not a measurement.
{"formula": "La3Se4", "space_group": "I-43d", "property": "the elastic constants, and the bulk, shear and Young's moduli, in a hybrid", "method": {"name": "small strains in a hybrid, starting from the crystal as relaxed in r²SCANh", "program": "dft", "run_in": "r²SCANh", "as_run": ["The DFT code strained the relaxed crystal in r²SCANh. Its stresses are corrected for a coarse k-mesh by runs of r²SCAN. r²SCAN has next to no gap there, so that correction is rough. With unscreened exchange a metal's shear constants may be further off."], "in_general": "The crystal is strained slightly along each independent direction, in the hybrid that relaxed it and its own magnetic order. Each cell's atoms are relaxed on a coarse k-mesh, and r²SCAN's change of stress on a fine one corrects for that, except in a magnetic or correlated insulator, or where a strain nearly closes r²SCAN's gap. The moduli are Hill's means at 0 K. The DFT code relaxes the crystal and each strained cell's atoms, and gives the stresses. Our own scripts combine them and fit the constants.", "caveats": ["Those differ slightly, which adds to the error of any difference between the runs, and can by itself fail a check."]}, "caution": "Some of these results are doubtful; see the notes after them.", "values": {"bulk_modulus_in_GPa": 72, "shear_modulus_in_GPa": 22, "Young's_modulus_in_GPa": 59}, "structure": {"cell": {"a": 9.093}, "sites": [["La", "12a", 0.375, 0, 0.25], ["Se", "16c", 0.0741, 0.0741, 0.0741]], "relaxed_in": "r²SCANh", "starting_structure": "a measured one from the Crystallography Open Database"}, "notes_on_the_results": {"notes": ["The DFT code strained the relaxed crystal in r²SCANh. Its stresses are corrected for a coarse k-mesh by runs of r²SCAN. r²SCAN has next to no gap there, so that correction is rough. With unscreened exchange a metal's shear constants may be further off.", "Elastic constants in GPa (atoms relaxed under strains of about 2%): C₁₁ = 98.4, C₁₂ = 58.8, C₄₄ = 22.9.", "A polycrystal, by Hill's mean: bulk modulus 72.0 GPa, shear modulus 21.6 GPa, Young's modulus 58.9 GPa, Poisson's ratio 0.36.", "A strain moves atoms by up to 0.10 Å, so a constant may depend on the strain's size.", "With 64 k-points on the coarse mesh in place of 27, the bulk and shear moduli are 71.9 and 21.7 GPa, and single strains' stiffnesses move by up to 1%.", "Held at the hybrid's lattice and not its own, and with its atoms relaxed, r²SCAN gives a bulk modulus of 69.6 GPa and a shear modulus of 24.0 GPa."], "on_the_method": {"caveats": ["With 64 k-points on the coarse mesh in place of 27, the bulk and shear moduli are 71.9 and 21.7 GPa, and single strains' stiffnesses move by up to 1%."]}}, "run_times": {"this_calculation": ["r²SCAN relaxation in a fixed cell for the elastic constants, 3 runs (14 atoms, 8×8×8 k-mesh): from 43 s (3 steps) to 5.5 min (7 steps) on 16 vCPUs, summing to 10 min.", "r²SCANh relaxation in a fixed cell for the elastic constants, 2 runs (14 atoms, 3×3×3 k-mesh): 6.7 min (7 steps) and 14 min (6 steps) on 16 vCPUs.", "r²SCAN single point for the elastic constants, 4 runs (14 atoms): from 15 s (3×3×3 k-mesh) to 24 s (4×4×4 k-mesh) on 4 vCPUs, summing to 71 s.", "r²SCAN single point for the elastic constants, 2 runs (14 atoms, 8×8×8 k-mesh): 30 to 54 s each on 16 vCPUs.", "r²SCANh single point for the elastic constants (14 atoms, 4×4×4 k-mesh): 2.2 min on 32 vCPUs (AMD EPYC).", "r²SCANh single point for the elastic constants (14 atoms, 4×4×4 k-mesh): 4.2 min on 16 vCPUs (AMD EPYC).", "Together these used 11 vCPU-hours."]}}